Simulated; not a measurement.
{"material": "amorphous Fe₈₂B₁₂Ga₆", "nominal_atomic_percent": {"B": 12.0, "Fe": 82.0, "Ga": 6.0}, "how_its_cells_were_made": "The learned potential PET-OMat-S 1.0 cooled 4 melts of about 100 atoms (starting temperature 2500 to 2700 K) at 70 to 230 K/ps, with its pressure corrected to DFT's, to 45% of their starting temperature, and then to 300 K in a few ps. VASP, in r²SCAN at one k-point, with collinear spin from a ferromagnetic start, then relaxed each glass's atoms and volume at 0 K. So fast a quench leaves more disorder than a real glass has, and the composition may really crystallise or unmix.", "cell": "Number 4 of 4. One cell's values scatter about the glass's.", "atoms_in_the_cell": {"B": 12, "Fe": 82, "Ga": 6}, "structure": {"method": "A learned potential's quench, relaxed in r²SCAN by VASP.", "cubic_cell_side_angstrom": 10.436, "positions_angstrom": {"B": [[1.77, 6.58, 10.28], [7.67, 8.0, 8.51], [2.05, 6.06, 8.59], [9.06, 4.37, 2.74], [5.76, 1.48, 8.44], [8.94, 4.05, 9.2], [3.64, 0.15, 1.46], [7.3, 6.04, 0.52], [6.18, 5.47, 4.47], [10.0, 3.03, 5.96], [2.37, 9.81, 7.23], [1.31, 5.88, 3.1]], "Fe": [[9.11, 7.13, 0.25], [0.94, 6.38, 6.75], [1.11, 9.46, 3.93], [3.23, 4.58, 7.76], [4.24, 0.66, 9.94], [6.25, 9.42, 3.39], [6.48, 0.86, 6.53], [4.95, 7.59, 2.28], [3.9, 0.88, 7.49], [5.26, 5.76, 0.71], [4.87, 1.01, 4.79], [4.44, 9.38, 6.17], [4.64, 5.01, 5.82], [8.87, 4.69, 0.72], [2.11, 3.91, 2.57], [6.17, 9.76, 8.56], [2.65, 4.49, 10.17], [5.94, 7.36, 7.44], [8.67, 7.11, 6.3], [6.73, 3.96, 0.12], [3.81, 6.72, 9.53], [6.87, 5.17, 6.5], [2.45, 5.25, 4.96], [10.29, 0.76, 0.66], [5.41, 5.2, 8.49], [4.67, 3.05, 9.42], [7.82, 5.87, 8.89], [0.15, 4.76, 4.53], [0.34, 9.11, 6.46], [1.63, 10.01, 1.7], [3.97, 8.95, 8.57], [2.43, 8.25, 5.64], [9.43, 0.85, 5.92], [3.57, 6.83, 7.08], [9.74, 7.62, 8.38], [1.14, 2.5, 4.62], [0.36, 7.18, 4.53], [2.42, 2.42, 8.66], [2.54, 0.37, 5.29], [6.43, 1.43, 0.0], [7.57, 2.82, 2.2], [2.03, 0.1, 9.38], [1.0, 7.58, 1.82], [0.13, 5.42, 9.17], [7.32, 7.89, 1.72], [2.93, 6.02, 1.53], [7.17, 3.29, 8.35], [4.8, 7.32, 4.85], [3.79, 9.55, 3.37], [1.14, 3.92, 6.9], [7.95, 1.01, 8.38], [5.28, 2.99, 6.92], [9.56, 8.99, 2.04], [2.73, 7.42, 3.44], [3.07, 2.74, 6.06], [3.12, 8.5, 0.56], [5.32, 1.2, 2.32], [10.2, 0.08, 8.56], [4.5, 5.35, 3.29], [8.65, 2.28, 10.39], [7.3, 7.18, 4.08], [0.46, 3.15, 10.09], [6.2, 3.36, 4.42], [8.29, 9.47, 10.0], [1.73, 8.13, 8.41], [6.91, 5.22, 2.46], [9.75, 2.56, 7.99], [6.22, 7.63, 9.94], [1.13, 1.31, 6.95], [2.51, 1.99, 0.73], [3.88, 3.1, 3.93], [0.59, 5.28, 1.2], [8.24, 4.99, 4.56], [10.03, 0.76, 3.23], [9.11, 2.79, 4.09], [7.91, 2.83, 6.16], [5.55, 9.58, 0.89], [9.34, 6.46, 2.75], [8.44, 9.43, 7.24], [2.57, 1.31, 3.01], [10.41, 2.88, 2.03], [9.26, 4.83, 7.1]], "Ga": [[0.39, 8.88, 10.3], [9.04, 9.08, 4.53], [7.37, 1.12, 4.19], [6.72, 8.92, 5.71], [4.55, 3.51, 1.51], [7.82, 0.29, 1.68]]}}, "density": {"method": "The volume that VASP's r²SCAN gave after the learned potential's quench.", "known_error": "Against 31 measured amorphous metals it was 3% high on average, and its root-mean-square error in a change was 9%.", "g_per_cm3": 7.49}}